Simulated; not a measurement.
{"formula": "Ba8SbP3I4", "space_group": "R-3m", "property": "electric field gradients and quadrupole couplings", "method": {"name": "r²SCAN+rVV10", "program": "dft", "known_error": "In our tests on 74 crystals, 83 quadrupole couplings of various elements lay typically 10% from the measured ones, and within 25% four times in five, though small ones can be far off."}, "notes": ["The gradients are for atoms at rest. Vzz is the tensor's principal value of largest size. A coupling is the size of eQVzz/h, for the isotope's tabulated quadrupole moment Q (Stone, IAEA, INDC(NDS)-0833, 2021). A site's number counts its element's sites in the structure's order.", "Spin–orbit coupling is left out, which can move the gradients at and beside Sb and I. In our tests it moved some heavy elements' by next to nothing, and Bi's in Bi₂Se₃ by over half.", "The remaining notes are on the crystal's structure and ground state.", "The gap in r²SCAN+rVV10 is typically 20 to 30% too narrow, by our tests.", "With spin–orbit coupling a gap in r²SCAN+rVV10 is usually too narrow, so it needn't be nearer the real one than the gap without."], "structure": {"cell": {"a": 9.619, "c": 24.729}, "sites": [["Ba", "6c", 0, 0, 0.2662], ["Ba", "18h", 0.1604, 0.8396, 0.598], ["Sb", "3a", 0, 0, 0], ["P", "9e", 0.5, 0, 0], ["I", "3b", 0, 0, 0.5], ["I", "9d", 0.5, 0, 0.5]], "relaxed_in": "r²SCAN+rVV10", "starting_structure": "a calculated one from the Alexandria database"}, "values": {"sites": {"Ba1": {"Vzz_1e21_V_per_m2": 3.88, "asymmetry": 0.0, "isotope": "137Ba", "quadrupole_coupling_size_MHz": 22.2, "highest_NQR_line_MHz": 11.1}, "Ba2": {"Vzz_1e21_V_per_m2": 3.27, "asymmetry": 0.51, "isotope": "137Ba", "quadrupole_coupling_size_MHz": 18.7, "highest_NQR_line_MHz": 9.74}, "Sb": {"Vzz_1e21_V_per_m2": 5.1, "asymmetry": 0.0, "isotope": "121Sb", "quadrupole_coupling_size_MHz": 66.9, "highest_NQR_line_MHz": 20.1}, "P": {"Vzz_1e21_V_per_m2": 1.18, "asymmetry": 0.57}, "I1": {"Vzz_1e21_V_per_m2": 1.48, "asymmetry": 0.0, "Vzz_axis": "along c", "isotope": "127I", "quadrupole_coupling_size_MHz": 24.6, "highest_NQR_line_MHz": 7.38}, "I2": {"Vzz_1e21_V_per_m2": -2.18, "asymmetry": 0.65, "Vzz_axis": "at 77° to its shortest bond (to Ba)", "isotope": "127I", "quadrupole_coupling_size_MHz": 36.2, "highest_NQR_line_MHz": 10.2}}}, "ground_state": {"method": "r²SCAN+rVV10", "program": "dft", "energy_above_hull_meV_per_atom": 11, "magnetic_order": "none"}, "notes_on_the_results": {"notes": ["By Löwdin's projections, I1's p orbital along the axis of Vzz holds 1.75 electrons, and the two across it 1.79 each on average; I2's p orbital along the axis of Vzz holds 1.79 electrons, and the two across it 1.78 each on average. These counts move charge from anions to cations, so they compare only between sites with like neighbours, and to about 0.03 electron. In our tests an imbalance of under 0.2 electron followed the gradient poorly."]}, "run_times": {"this_property": ["r²SCAN+rVV10 single point with electric field gradients (16 atoms, 4×4×4 k-mesh): 61 s on 4 vCPUs (Intel Xeon).", "r²SCAN+rVV10 single point (16 atoms, 4×4×4 k-mesh): 85 s on 4 vCPUs (Intel Xeon).", "Together these used 9.7 vCPU-minutes."]}}